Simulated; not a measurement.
{"formula": "GdTaO4", "space_group": "I4_1/a", "property": "phonon spectrum", "method": {"name": "harmonic phonons by finite displacements in r²SCAN", "program": "Our DFT code for the forces and phonopy 4.13 for the interpolation, with our own scripts for the force constants and sums", "known_error": "In our tests of r²SCAN, 11 of 136 crystals with a measured structure had an imaginary mode, and in 7 crystals whose lowest mode was at 20i to 73i cm⁻¹, VASP's lay within 9 cm⁻¹ of it."}, "notes": ["The force constants are from frozen waves at 4 distinct wavevectors, on a superlattice that is at least 10 Å across.", "The LO–TO splitting is from Born charges and ε∞ found by perturbation theory in our DFT code with PBEsol, on the crystal as relaxed in PBEsol, so the longitudinal modes and the highest frequency are less sure than the rest.", "The zone's boundary is listed only where a wave doubles the cell.", "A negative frequency is an imaginary one.", "Wavevectors q are in the reciprocal axes of the conventional cell.", "The values leave out spin–orbit coupling.", "The remaining notes are on the crystal's structure and ground state.", "In a wide-gap oxide of Ti, V, Nb, Ta, Mo or W, the gap in r²SCAN is typically 0 to 15% below the measured edge of absorption, by our tests.", "r²SCAN can choose the wrong magnetic order, or give one to a crystal that really has none."], "caution": "Some of these results are doubtful; see the notes after them.", "structure": {"origin_choice": 2, "cell": {"a": 5.25, "c": 11.115}, "sites": [["Gd", "4a", 0, 0.25, 0.125], ["Ta", "4b", 0, 0.25, 0.625], ["O", "16f", 0.175, 0.0033, 0.7146]], "relaxed_in": "r²SCAN", "starting_structure": "a guess, made by putting other elements into another crystal's structure, and relaxing or resizing it with learned potentials"}, "values": {"has_imaginary_modes": true, "most_imaginary_frequency_cm-1": -16, "most_imaginary_at": "q = (1/2, 0, 1/2)", "highest_frequency_cm-1": 836, "optical_frequencies_at_gamma_cm-1": [75, 115, 115, 117, 118, 118, 153, 153, 169, 171, 171, 197, 238, 271, 322, 333, 333, 337, 340, 340, 424, 424, 437, 449, 527, 643, 643, 655, 690, 690, 705, 819, 819], "frequencies_at_zone_boundary_cm-1": {"q = (1/2, 0, 1/2)": [-16, 65, 92, 105, 113, 124, 130, 131, 145, 145, 156, 160, 184, 188, 210, 237, 282, 295, 312, 336, 372, 379, 388, 413, 428, 438, 451, 477, 643, 649, 662, 684, 721, 798, 816, 832], "q = (0, 0, 1)": [40, 40, 68, 68, 73, 73, 113, 113, 144, 144, 147, 147, 178, 178, 241, 241, 266, 266, 323, 323, 399, 399, 405, 405, 416, 416, 486, 486, 646, 646, 690, 690, 749, 749, 821, 821], "q = (1/2, 1/2, 0)": [76, 76, 90, 90, 114, 114, 115, 115, 162, 162, 180, 180, 191, 191, 216, 216, 314, 314, 336, 336, 365, 365, 406, 406, 423, 423, 454, 454, 658, 658, 662, 662, 746, 746, 827, 827]}, "dispersion_cm-1": {"(ζ, 0, 0)": {"ζ = 0": [0, 0, 0, 75, 115, 115, 117, 118, 136, 153, 153, 169, 171, 197, 221, 238, 271, 322, 333, 333, 337, 340, 384, 424, 424, 437, 449, 527, 643, 655, 690, 690, 705, 795, 819, 819], "ζ = 5/12*": [-22, 53, 100, 104, 112, 115, 131, 142, 147, 147, 149, 159, 183, 186, 215, 241, 257, 305, 320, 351, 352, 374, 402, 411, 426, 427, 448, 486, 644, 655, 659, 691, 715, 800, 813, 833], "ζ = 1/2*": [-22, 63, 93, 102, 110, 121, 123, 141, 144, 146, 158, 159, 181, 188, 216, 237, 260, 306, 311, 352, 366, 382, 395, 411, 426, 430, 451, 476, 645, 650, 659, 686, 722, 798, 813, 834], "ζ = 1": [40, 40, 68, 68, 73, 73, 113, 113, 144, 144, 147, 147, 178, 178, 241, 241, 266, 266, 323, 323, 399, 399, 405, 405, 416, 416, 486, 486, 646, 646, 690, 690, 749, 749, 821, 821]}, "(ζ, ζ, 0)": {"ζ = 0": [0, 0, 0, 75, 115, 115, 117, 118, 136, 153, 153, 169, 171, 197, 221, 238, 271, 322, 333, 333, 337, 340, 384, 424, 424, 437, 449, 527, 643, 655, 690, 690, 705, 795, 819, 819], "ζ = 1/4*": [40, 46, 83, 106, 113, 121, 130, 131, 140, 149, 153, 155, 189, 193, 229, 249, 265, 312, 332, 332, 341, 360, 409, 410, 428, 429, 438, 495, 648, 653, 675, 691, 702, 793, 815, 831], "ζ = 1/2": [76, 76, 90, 90, 114, 114, 115, 115, 162, 162, 180, 180, 191, 191, 216, 216, 314, 314, 336, 336, 365, 365, 406, 406, 423, 423, 454, 454, 658, 658, 662, 662, 746, 746, 827, 827]}, "(0, 0, ζ)": {"ζ = 0": [0, 0, 0, 75, 115, 115, 118, 118, 118, 153, 153, 169, 171, 171, 238, 271, 273, 322, 333, 333, 337, 340, 340, 424, 424, 437, 492, 527, 643, 643, 690, 690, 705, 772, 819, 819], "ζ = 1/2*": [27, 27, 59, 74, 91, 91, 114, 124, 124, 144, 144, 163, 178, 178, 231, 262, 286, 286, 296, 335, 354, 380, 380, 421, 421, 429, 488, 509, 643, 643, 691, 691, 721, 769, 818, 821], "ζ = 1": [40, 40, 68, 68, 73, 73, 113, 113, 144, 144, 147, 147, 178, 178, 241, 241, 266, 266, 323, 323, 399, 399, 405, 405, 416, 416, 486, 486, 646, 646, 690, 690, 749, 749, 821, 821]}}, "density_of_states": {"bin_width_cm-1": 50, "percent_of_modes": [2, 8, 16, 12, 5, 4, 8, 6, 12, 3, 0, 0, 3, 8, 3, 3, 6], "percent_imaginary": 0.5}, "mean_frequency_cm-1": null, "zero_point_energy_meV_per_atom": null, "vibrational_entropy_J_per_K_mol_atoms": null, "isochoric_heat_capacity_J_per_K_mol_atoms": null}, "ground_state": {"method": "r²SCAN", "program": "our DFT code", "energy_above_hull_meV_per_atom": 16, "magnetic_order": "antiferromagnetic"}, "notes_on_the_results": {"notes": ["There are imaginary modes at 1 of the 4 wavevectors that were calculated. The lowest calculated mode is 16i cm⁻¹ at q = (1/2, 0, 1/2). It has 57% of its kinetic energy on Ta, 21% on Gd and 21% on O. O moves furthest. So the crystal would probably distort at 0 K, unless zero-point motion prevents it. Heat can make such a structure stable, which harmonic phonons can't show. The interpolation between the waves goes down to 39i cm⁻¹, which may be its own error.", "The optical frequencies at Γ are without the shift of the longitudinal modes, which takes none above the highest.", "The sums over the modes don't count as values, since they need every mode to be real. With every imaginary mode, which is 0.5% of all, taken as a real one of the same size, the sums over the zone give a mean frequency of 349 cm⁻¹, a zero-point energy of 64.9 meV per atom, and at 298 K an entropy of 22.4 and a heat capacity of 19.1 J/(K·mol of atoms). The lowest gap in the spectrum runs from 527 to 642 cm⁻¹.", "The forces are those of its calculated antiferromagnetic order at 0 K.", "The dispersion's lines are in the reciprocal axes of the conventional cell, and run from Γ up to the wave that doubles the primitive cell. A point with * is interpolated, which is least sure for the lowest branches, and can make a real mode imaginary. At ζ = 0 the longitudinal modes have their shift for that direction. A mode with * that lies below the lowest calculated one may be the interpolation's own error. Here the interpolation may well make the lowest modes too soft.", "The remaining notes are on the crystal's structure and ground state.", "The crystal lies 16 meV per atom above another structure of this formula, one from the Materials Project in space group P2/c."]}, "run_times": {"this_property": ["Our DFT code, r²SCAN single point, 11 runs (12 atoms, 72 k-points, spin-polarised): 27 to 45 s each on 4 vCPUs (AMD EPYC), summing to 7.3 min.", "Our DFT code, r²SCAN single point, 32 runs (24 atoms, 36 k-points, spin-polarised): 22 to 31 s each on 16 vCPUs (AMD EPYC), summing to 14 min.", "Our DFT code, PBEsol single point, 2 runs (12 atoms, spin-polarised): 11 s (75 k-points) and 28 s (245 k-points) on 4 vCPUs (AMD EPYC).", "Our DFT code, PBEsol relaxation (12 atoms, 75 k-points, spin-polarised, 6 steps): 14 s on 4 vCPUs (AMD EPYC).", "Our DFT code, PBEsol single point with band energies (12 atoms, 245 k-points, bands at 82 k-points, spin-polarised): 19 s on 16 vCPUs (AMD EPYC).", "Our DFT code, PBEsol single point with band energies (12 atoms, 245 k-points, bands at 41 k-points, spin-polarised): 37 s on 4 vCPUs (AMD EPYC).", "Our DFT code, PBEsol DFPT permittivity and Born charges with their ground state (12 atoms, 75 k-points, spin-polarised): 67 s on 16 vCPUs (AMD EPYC).", "phonopy, phonon spectrum and thermal properties from given force constants (12 atoms): 6 s on 4 vCPUs (AMD EPYC).", "phonopy, phonon density of states from given force constants (12 atoms): 3 s on 4 vCPUs (AMD EPYC).", "phonopy, phonon dispersion from given force constants (12 atoms): 2 s on 4 vCPUs (AMD EPYC).", "Together these used 4.7 vCPU-hours."]}}